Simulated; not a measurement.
{"formula": "TeO2", "space_group": "C2/c", "property": "doping limits", "method": {"name": "r²SCAN+rVV10 supercells of the charged native defects, at one k-point, corrected for their size, and set against HSE06's band edges", "program": "VASP 6.6.1, with our DFT code for the band edges and the permittivity, and pydefect 0.10.1 for the correction", "known_error": "Where two crystals' limits differed by 0.75 eV or more, the one with the lower value had reached the higher measured carrier density in 26 of 26 p-type pairs, mostly against three oxides, and 36 of 47 n-type ones, and in wide gaps the limits can be too hopeful by 0.7 eV or more."}, "notes": ["The limits are from vacancies of Te and O; interstitial Te and O; the antisites O on Te and Te on O. Net charges are in brackets, with any spin. With its electrons paired, each is taken at its usual charges, or, if it has none, at growing charges of both signs, up to one that is too great for it, and beyond 4 only as far as its ions' full charges lead. Unpaired electrons are tried where one of those states has a level for them. A listed state needn't be the defect's stable one anywhere in the gap, and at a high charge may include carriers that the host traps beside it. The supercell has 48 atoms, and its images lie 9.5 Å apart. There, at one mean-value k-point, away from Γ, VASP relaxed 43 defect structures with PBEsol, and then, with r²SCAN+rVV10, each defect's best at each charge that it held. A relaxation stops, often at its first step in the second functional, once it is predicted to gain under 4 meV more in the first or 8 meV in the second, and that gain is counted. One that runs out of steps may have up to 50 meV left. The size correction (after Kumagai and Oba) uses a static permittivity of 5 to 21 by axis.", "A limit is the Fermi level at which the first of these native defects costs nothing, and says nothing of whether a dopant dissolves or is shallow.", "The remaining notes are on the crystal's structure and ground state.", "The gap in r²SCAN+rVV10 is typically 20 to 30% too narrow, by our tests."], "structure": {"cell": {"a": 7.236, "b": 4.925, "c": 5.256, "beta": 101}, "sites": [["Te", "4e", 0, 0.1785, 0.25], ["O", "8f", 0.1559, 0.0791, 0.6155]], "relaxed_in": "r²SCAN+rVV10", "starting_structure": "a calculated one from the Alexandria database"}, "values": {"host_band_gap_eV": 3.77, "p_type_limit_above_valence_band_eV": null, "n_type_limit_below_conduction_band_eV": null, "growth_for_these_limits": "the best for each doping"}, "ground_state": {"method": "r²SCAN+rVV10", "program": "our DFT code", "energy_above_hull_meV_per_atom": 11, "magnetic_order": "none"}, "notes_on_the_results": {"notes": ["Aligned by the mean electrostatic potential, HSE06's valence-band top lies 0.49 eV below r²SCAN+rVV10's, and its conduction-band bottom 0.29 eV above r²SCAN+rVV10's, whose gap is 2.99 eV with the supercell's settings. These values leave out spin–orbit coupling, which narrows the ground state's gap by 0.05 eV. HSE06 can make a gap this wide too narrow, and both limits too hopeful. In our tests the limits were up to 0.7 eV too hopeful in main-group oxides and nitrides, and the gaps fell shortest in salts, while those of titanates and a tantalate were about right. The chemical potentials are bounded by the crystal's competing phases, calculated in our DFT code with r²SCAN+rVV10 at 0 K, and by O₂ at 1000 K and 1 bar, with free energies from CODATA and the NIST-JANAF tables. Any lower form of its own formula is ignored.", "p-type limit: not settled, since the whole cell rearranged around interstitial Te (6+) and one form of interstitial Te (4+), which might pin first. The structures that did settle put it at 0.55 eV or more, counted from the valence-band top into the gap. With the Fermi level at that value, the O vacancy (2+) costs nothing. This is with chemical potentials, counted from the elements at 0 K, of −1.13 eV for Te and −1.10 eV for O, in equilibrium with O₂ gas at 1000 K and 1 bar.", "In that growth, with the Fermi level at the valence-band top, the formation energies, in the order in which the donors would pin it, are −1.09 eV for the O vacancy (2+), −0.24 eV for interstitial Te (4+), 1.11 eV for Te on O (4+), 1.11 eV for interstitial Te (3+, spin 1/2), 1.56 eV for Te on O (3+, spin 1/2), 0.74 eV for the O vacancy (+, spin 1/2), 2.10 eV for Te on O (2+) and 3.95 eV for Te on O (+, spin 1/2). For O on Te (4+), a lower form of Te on O (4+), Te on O (6+), a lower form of Te on O (3+, spin 1/2) and Te on O (5+) there is only a rough estimate from PBEsol, by which each would pin the Fermi level later. Around the O vacancy (2+), its 2 nearest Te (at first 1.92 to 2.09 Å away) move by 0.2 to 0.6 Å outwards.", "n-type limit: not settled, since the whole cell rearranged around O on Te (6−), which might pin first. The structures that did settle put it at 0.73 eV or more, counted from the conduction-band bottom into the gap. With the Fermi level at that value, the Te vacancy (4−) costs nothing. This is with chemical potentials, counted from the elements at 0 K, of 0.00 eV for Te and −1.67 eV for O, in equilibrium with elemental Te.", "In that growth, with the Fermi level at the conduction-band bottom, the formation energies, in the order in which the acceptors would pin it, are −2.94 eV for the Te vacancy (4−), −1.30 eV for interstitial O (2−), −0.29 eV for O on Te (4−), 0.02 eV for the Te vacancy (3−, spin 1/2), 1.47 eV for O on Te (3−, spin 1/2), 1.32 eV for Te on O (2−), 0.74 eV for interstitial O (−, spin 1/2), 3.43 eV for O on Te (2−), 2.55 eV for Te on O (−, spin 1/2) and 5.64 eV for O on Te (−, spin 1/2). For Te on O (4−) there is only a rough estimate from PBEsol, by which it would pin the Fermi level later. Around the Te vacancy (4−), its 4 nearest O (at first 1.92 to 2.09 Å away) move about 0.1 Å outwards.", "O on Te (2+) and O on Te (+) are left out, since each doesn't hold that charge here, and takes electrons from the valence band or from distant atoms. Whether a defect holds a charge was tested only in PBEsol or r²SCAN, so a state that is left out might be held with the Fermi level between r²SCAN's band edge and HSE06's. A hole or an electron in a wide orbital that is made of a band's own states is taken to move with that band's edge from r²SCAN to HSE06. The formation energies above include that change, which is 0.49 eV for the Te vacancy (3−, spin 1/2).", "The remaining notes are on the crystal's structure and ground state.", "The crystal lies 11 meV per atom above another structure of this formula, a measured one (COD 1530871) in space group P4_32_12, whose strongest bonds, judged by their lengths, form a three-dimensional network."]}, "run_times": {"this_property": ["Our DFT code, r²SCAN single point, 2 runs (6 atoms): 4 s (128 k-points) and 5 s (400 k-points) on 4 vCPUs (AMD EPYC).", "Our DFT code, r²SCAN single point with band energies, 3 runs (6 atoms, 128 k-points): from 5 s (bands at 58 k-points) to 10 s (bands at 180 k-points) on 4 vCPUs (AMD EPYC), summing to 20 s.", "Our DFT code, HSE06 single point with band energies (6 atoms, 75 k-points, bands at 4 k-points): 20 s on 16 vCPUs (AMD EPYC).", "Our DFT code, r²SCAN single point with band energies (6 atoms, 192 k-points, bands at 4 k-points): 8 s on 4 vCPUs (AMD EPYC).", "Our DFT code, r²SCAN DFPT Γ-point phonons, permittivity and Born charges with their ground state (6 atoms, 128 k-points, further k-points of its own for the field's response): 16 s on 16 vCPUs (AMD EPYC).", "pydefect, finite-size charge corrections, 62 runs: 2 to 3 s each on 4 vCPUs (AMD EPYC), summing to 2.7 min.", "Our DFT code, r²SCAN DFPT permittivity and Born charges with their ground state (6 atoms, 128 k-points, further k-points of its own for the field's response): 8 s on 16 vCPUs (AMD EPYC).", "Our DFT code, RPA@r²SCAN dielectric matrix at one q-point with its ground state (6 atoms, 9 k-points, 825 empty bands, 150 eV screening cutoff): 13 s on 4 vCPUs (AMD EPYC).", "Our DFT code, DD-RSH-CAM single point (6 atoms, 75 k-points): 25 s on 16 vCPUs (AMD EPYC).", "Our DFT code, DD-RSH-CAM's screened stand-in single point with band energies (6 atoms, 75 k-points, bands at 4 k-points): 34 s on 16 vCPUs (AMD EPYC).", "Its runs, timed or not, include those on the perfect crystal, and any on an element, but not those behind its hull of competing phases."]}}